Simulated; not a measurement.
{"formula": "Sc3RuZn2", "space_group": "Cmmm", "property": "Mössbauer parameters", "of": {"nucleus": "99Ru"}, "method": {"name": "r²SCAN", "program": "dft", "known_error": "In our tests its isomer shifts missed 11 measured ones by 0.06 mm/s on average, of a range of 1.9."}, "notes": ["The parameters are for atoms at rest. Velocities are for the γ ray of 89.4 keV. The coupling is eQVzz, for the excited level's tabulated quadrupole moment Q of +231 mb (Stone, IAEA, INDC(NDS)-0833, 2021).", "The isomer shift is against Ru metal, from the density at the nucleus by a straight line that is fitted to the measured shifts of 11 sites. Four of those are complex ions, which we calculated in salts of our own choice. We haven't compared this nucleus's calculated couplings with measured ones."], "values": {"sites": {"Ru": {"isomer_shift_mm_per_s": 0.04, "quadrupole_coupling_mm_per_s": 0.42, "Vzz_1e21_V_per_m2": 5.37, "asymmetry": 0.75, "Vzz_axis": "along b"}}}, "structure": {"cell": {"a": 4.664, "b": 13.89, "c": 3.284}, "sites": [["Sc", "2a", 0, 0, 0], ["Sc", "4i", 0, 0.343, 0], ["Ru", "2c", 0.5, 0, 0.5], ["Zn", "4j", 0, 0.1685, 0.5]], "relaxed_in": "r²SCAN", "starting_structure": "a calculated one from the Alexandria database"}, "ground_state": {"method": "r²SCAN", "program": "dft", "energy_above_hull_meV_per_atom": 1, "magnetic_order": "none"}, "notes_on_the_results": {"notes": ["By Löwdin's projections, Ru's d orbitals hold 7.61 electrons, and dxy + dx²−y² − (dxz + dyz)/2 − dz² is +0.01, with z along the axis of Vzz. These counts move charge from anions to cations, so they compare only between sites with like neighbours, and to about 0.03 electron. A positive imbalance makes Vzz more positive, but uneven p orbitals, which aren't counted, often outweigh it."]}, "run_times": {"this_property": ["r²SCAN single point with electric field gradients (6 atoms, 3,900 k-points): 21 s on 16 vCPUs (AMD EPYC).", "r²SCAN single point with electric field gradients (6 atoms, 1,800 k-points): 36 s on 4 vCPUs (AMD EPYC).", "r²SCAN single point (6 atoms, 864 k-points): 24 s on 4 vCPUs (AMD EPYC).", "Together these used 9.6 vCPU-minutes."]}}